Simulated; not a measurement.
{"formula": "K4Nb6O17", "space_group": "Pnma", "property": "relaxed structure and ground state", "method": {"name": "RPBE", "program": "dft", "in_general": "The crystal is relaxed with density functional theory in a plane-wave PAW code, using RPBE, a GGA functional, with spin. DFT starts from a learned potential's guess (PET-MAD or PET-OMat) where that lies near the starting structure, and from the starting structure too where the guess goes far. A few collinear magnetic orders are tried wherever a moment survives, and the relaxation keeps the starting symmetry unless such an order lowers it. All this is at 0 K, for perfectly ordered crystals, without zero-point energy, spin–orbit coupling, a Hubbard U or long-range dispersion forces."}, "values": {"volume_Å3_per_atom": 16.8, "density_g_per_cm3": 3.61, "formation_energy_eV_per_atom": -2.461, "band_gap_eV": 2.82, "least_direct_gap_eV": 2.82, "magnetic_order": "none"}, "structure": {"cell": {"a": 34.483, "b": 7.927, "c": 6.636}, "sites": [["K", "4c", 0.0168, 0.25, 0.2274], ["K", "4c", 0.0807, 0.25, 0.668], ["K", "4c", 0.2182, 0.25, 0.3274], ["K", "4c", 0.2829, 0.25, 0.8306], ["Nb", "4c", 0.4052, 0.25, 0.3475], ["Nb", "4c", 0.449, 0.25, 0.8047], ["Nb", "8d", 0.1256, 0.0071, 0.2236], ["Nb", "8d", 0.1726, 0.0032, 0.7799], ["O", "4c", 0.12, 0.25, 0.2004], ["O", "4c", 0.1668, 0.25, 0.7583], ["O", "4c", 0.344, 0.25, 0.269], ["O", "4c", 0.38, 0.25, 0.6856], ["O", "4c", 0.4292, 0.25, 0.0994], ["O", "4c", 0.4527, 0.25, 0.5043], ["O", "4c", 0.4997, 0.25, 0.86], ["O", "8d", 0.0695, 0.5122, 0.2965], ["O", "8d", 0.1081, 0.5142, 0.8982], ["O", "8d", 0.1485, 0.0023, 0.4761], ["O", "8d", 0.1773, 0.0007, 0.0728], ["O", "8d", 0.2219, 0.5218, 0.7011]], "relaxed_in": "RPBE", "starting_structure": "a measured one from the Crystallography Open Database", "before_relaxation": {"space_group": "Pna2_1", "cell": {"a": 33.21, "b": 6.46, "c": 7.83}, "sites": [["K", "4a", 0.0214, 0.2052, 0], ["K", "4a", 0.0819, 0.6661, 0.0043], ["K", "4a", 0.2177, 0.3547, 0.0033], ["K", "4a", 0.2209, 0.3489, 0.5058], ["Nb", "4a", 0.0499, 0.3198, 0.4928], ["Nb", "4a", 0.0954, 0.8631, 0.4925], ["Nb", "4a", 0.1252, 0.2442, 0.7553], ["Nb", "4a", 0.1272, 0.2325, 0.2395], ["Nb", "4a", 0.1741, 0.7941, 0.2464], ["Nb", "4a", 0.1741, 0.7983, 0.7542], ["O", "4a", 0.004, 0.6252, 0.9784], ["O", "4a", 0.0426, 0.017, 0.5188], ["O", "4a", 0.0683, 0.29, 0.24], ["O", "4a", 0.068, 0.3289, 0.7314], ["O", "4a", 0.0737, 0.6126, 0.4762], ["O", "4a", 0.1026, 0.9271, 0.2657], ["O", "4a", 0.1099, 0.9082, 0.7353], ["O", "4a", 0.1169, 0.2186, 0.9975], ["O", "4a", 0.1209, 0.1888, 0.4943], ["O", "4a", 0.1445, 0.5024, 0.7411], ["O", "4a", 0.1536, 0.4838, 0.2353], ["O", "4a", 0.1561, 0.777, 0.5152], ["O", "4a", 0.1676, 0.7673, 0.0042], ["O", "4a", 0.1783, 0.0952, 0.7489], ["O", "4a", 0.1902, 0.0843, 0.2451], ["O", "4a", 0.2219, 0.7217, 0.7111], ["O", "4a", 0.2279, 0.7214, 0.268]]}}, "measured": ["The calculation began from the structure of COD 1001842 (Gasperin and Bihan, Journal of Solid State Chemistry, 1982, doi:10.1016/0022-4596(82)90251-1)."], "notes_on_the_results": {"notes": ["Relaxed K₄Nb₆O₁₇: space group Pnma, 108 atoms in the primitive cell, 16.80 Å³ per atom, 3.61 g/cm³", "The crystal began in space group Pna2_1 with 108 atoms in the primitive cell, and ended within 0.03 Å of this higher symmetry.", "Neighbours: K1 has 5 O (1 at 2.69, 3 at 2.80 and 1 at 3.23 Å) [1 more O at 3.56 Å]. K2 has 9 O at 2.76 to 3.39 Å [1 more O at 3.78 Å]. K3 has 9 O at 2.87 to 3.36 Å [1 more O at 3.49 Å]. K4 has 8 O at 2.96 to 3.25 Å [1 more O at 3.49 Å]. Nb1 and Nb3 have 6 O at 1.84 to 2.41 Å [NbO₆ octahedron, uneven bonds, angles 76 to 105°]. Nb2 has 6 O (5 at 1.78 to 2.07 and 1 at 2.51 Å) [NbO₆ octahedron, uneven bonds, angles 72 to 109°]. Nb4 has 6 O at 1.79 to 2.36 Å [NbO₆ octahedron, uneven bonds, angles 72 to 102°]. O1 has 2 Nb at 1.94 Å (165° apart). O2 has 2 Nb at 1.97 Å (166° apart) and 2 K at 3.03 and 3.36 Å. O3 has 3 Nb (2 at 2.09 and 1 at 2.17 Å). O4 has 4 Nb (2 at 2.06, 1 at 2.41 and 1 at 2.51 Å, the nearest two 162° apart). O5 has 2 Nb at 1.84 and 2.07 Å (173° apart) and 1 K at 3.23 Å. O6 has 2 Nb at 1.94 and 2.00 Å (119° apart) and 1 K at 2.69 Å. O7 has 1 Nb at 1.78 Å and 2 K at 2.80 Å. O8 has 2 Nb at 1.99 and 2.00 Å (113° apart) and 2 K at 2.80 and 3.25 Å. O9 has 3 Nb (1 at 1.95, 1 at 2.25 and 1 at 2.36 Å) and 1 K at 2.76 Å. O10 has 2 Nb at 1.85 and 2.18 Å (177° apart) and 3 K (1 at 3.25, 1 at 3.26 and 1 at 3.31 Å). O11 has 2 Nb at 1.95 and 2.05 Å (115° apart) and 2 K at 2.96 Å. O12 has 1 Nb at 1.79 Å and 4 K at 2.87 to 3.29 Å. The shortest Nb–Nb distance is 3.33 Å, K–K 3.66 Å and K–Nb 3.79 Å.", "DFT ends in this structure both from the starting structure and from a learned potential's guess.", "Formation energy: −2.461 eV per atom, from bcc K (space group Im-3m), bcc Nb (space group Im-3m) and O₂ molecules.", "Magnetism: no moments survive from a start with parallel spins.", "Band gap (RPBE): 2.82 eV, direct, at Γ. The valence bands are as high at a point near k = (0, 0, 0.21), to within 0.01 eV. Here k is in the reciprocal axes of the conventional cell."]}, "run_times": {"this_calculation": ["The learned potential PET-MAD, first guess at the structure, which DFT may not use (108 atoms): 39 s on 4 vCPUs (AMD EPYC).", "RPBE single point, 2 runs (108 atoms, 12 k-points, spin-polarised): 2.4 min each on 16 vCPUs (Intel Xeon).", "RPBE relaxation, 3 runs (108 atoms): from 87 s (9 k-points, 8 steps) to 7.9 min (24 k-points, 2 steps) on 16 vCPUs, summing to 12 min.", "RPBE single point with band energies, 2 runs (108 atoms, 12 k-points): 1.7 min (bands at 16 k-points) and 2.4 min (bands at 31 k-points) on 16 vCPUs (AMD EPYC).", "Together these used 5.7 vCPU-hours."]}}